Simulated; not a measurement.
{"material": "amorphous Si₉Te₆₂Se₂₉", "nominal_atomic_percent": {"Se": 29.0, "Si": 9.0, "Te": 62.0}, "how_its_cells_were_made": "A learned potential (a NEP) cooled 6 melts of about 100 atoms (starting temperature 1200 K) at 0.7 K/ps, under 0.3 GPa, and another, PET-MAD, annealed them. VASP, in r²SCAN+rVV10 without spin, then relaxed each glass's atoms and volume at 0 K. The melts were cooled under a load, which was chosen to bring six trial glasses near their measured densities. So fast a quench leaves more disorder than a real glass has, and the composition may really crystallise or unmix.", "cell": "Number 1 of 6. One cell's values scatter about the glass's.", "atoms_in_the_cell": {"Se": 29, "Si": 9, "Te": 62}, "structure": {"method": "A learned potential's quench, last relaxed in r²SCAN+rVV10 by our DFT code.", "cubic_cell_side_angstrom": 15.103, "positions_angstrom": {"Se": [[13.2, 10.63, 8.78], [5.6, 5.68, 1.75], [10.27, 11.64, 1.98], [5.72, 14.88, 1.25], [1.59, 12.67, 12.89], [10.96, 7.76, 7.46], [8.02, 2.11, 1.88], [1.89, 14.63, 5.88], [14.7, 9.89, 12.24], [1.51, 13.5, 9.31], [14.9, 13.73, 2.89], [4.07, 8.55, 4.65], [4.32, 3.34, 11.34], [3.81, 2.85, 1.96], [11.17, 10.97, 12.62], [2.76, 11.79, 3.61], [13.49, 12.02, 15.1], [6.63, 10.61, 6.71], [11.64, 7.98, 10.89], [9.36, 10.17, 0.39], [13.37, 14.23, 7.2], [7.12, 4.49, 8.58], [13.52, 13.46, 11.56], [2.17, 5.35, 5.65], [14.96, 2.36, 4.59], [5.05, 11.44, 14.15], [9.41, 10.61, 9.2], [0.22, 7.06, 11.42], [0.21, 11.3, 5.97]], "Si": [[2.26, 7.6, 5.68], [0.6, 14.06, 11.36], [14.5, 12.03, 13.09], [1.11, 12.9, 4.57], [11.18, 9.97, 7.88], [10.02, 9.61, 11.15], [12.56, 9.14, 12.65], [0.46, 14.75, 7.67], [13.35, 11.95, 6.92]], "Te": [[11.05, 0.89, 4.91], [7.44, 11.19, 4.38], [12.29, 4.72, 9.02], [8.04, 13.94, 4.6], [1.93, 8.67, 7.95], [9.42, 14.03, 1.42], [7.3, 8.95, 1.38], [5.68, 6.62, 5.19], [4.2, 10.06, 10.91], [12.37, 4.42, 12.09], [14.42, 1.26, 14.39], [13.55, 3.06, 2.63], [5.58, 5.08, 14.48], [4.46, 11.94, 7.18], [3.43, 14.16, 0.48], [9.44, 1.54, 7.5], [2.0, 1.04, 2.0], [4.34, 7.32, 13.14], [11.31, 6.88, 3.35], [3.41, 8.67, 0.17], [7.35, 7.07, 10.54], [11.87, 0.82, 2.15], [3.85, 0.96, 10.53], [7.94, 9.03, 12.4], [7.38, 1.39, 11.3], [6.79, 12.79, 12.87], [0.49, 8.56, 4.05], [9.62, 5.05, 12.22], [13.41, 7.82, 5.86], [9.78, 3.81, 1.17], [5.84, 11.28, 1.54], [4.99, 8.11, 9.22], [8.37, 14.2, 8.18], [8.42, 1.96, 4.54], [5.38, 12.36, 9.75], [8.45, 5.01, 6.42], [3.56, 3.03, 14.47], [15.04, 6.87, 8.86], [2.55, 4.67, 9.99], [12.05, 7.93, 14.84], [13.2, 5.43, 14.65], [0.42, 2.13, 8.19], [4.77, 4.17, 7.58], [11.19, 11.41, 5.77], [12.76, 2.11, 8.73], [5.03, 1.92, 4.72], [1.14, 1.31, 12.18], [10.59, 14.14, 13.98], [0.67, 8.28, 0.13], [5.53, 0.19, 13.52], [5.27, 14.4, 4.11], [0.53, 6.48, 2.22], [8.74, 6.07, 2.41], [11.66, 4.42, 4.49], [0.53, 11.58, 1.56], [4.44, 1.41, 7.65], [14.46, 5.05, 5.56], [0.65, 4.61, 12.06], [9.22, 14.49, 10.79], [8.02, 7.74, 6.41], [8.57, 2.83, 13.47], [11.8, 1.47, 13.47]]}}, "density": {"method": "The volume that VASP's r²SCAN+rVV10 gave after the learned potential's quench.", "known_error": "It was about 4% under the measured density in 32 chalcogenide glasses and films.", "g_per_cm3": 5.04}, "thermal_conductivity": {"method": "Calculated by the harmonic theory of Allen and Feldman, in r²SCAN+rVV10 without spin, by our plane-wave PAW DFT code. That relaxed the cell's atoms again at its volume, to 0.003 eV/Å, and found its force constants by perturbation theory, at 300 eV and Γ. They were interpolated to 4×4×4 wavevectors. The long-ranged forces of the Born charges are left out in this cell, where the filled and empty levels at that k-point, which may be a defect's, lie within 0.5 eV, and the levels there are smeared by 0.05 eV. A mode's diffusivity sums its couplings to the others by the heat flux, and we gave that sum's delta function a Gaussian's standard deviation of 0.29 meV, which is four spacings of the lower half of the modes. The modes have Bose–Einstein statistics, and the structure is frozen at every temperature. Anharmonicity, the long free paths of sound waves, any electrons' heat and a film's interfaces are left out.", "known_error": "It usually reads low, and it failed its check on changes. For about 35 chalcogenide glasses and films at room temperature, it gave a median of about 0.75 of the measured value, and 0.6 to 1.15 for eight in ten. Most bulk selenides read about 0.7, as did Ge₂Sb₂Te₅, the best-measured film, while one laboratory's films and two Te-rich glasses mostly read high. It followed the changes among bulk Ge–Ga–Se glasses, but among like tellurides it did worse than assuming none. Other temperatures are unchecked, and many such glasses soften or crystallise below 600 K.", "at_300_k_w_per_m_k": 0.127, "along_x_y_and_z_at_300_k_w_per_m_k": [0.11, 0.123, 0.146], "by_temperature_w_per_m_k": {"100 K": 0.12, "150 K": 0.124, "200 K": 0.125, "250 K": 0.126, "300 K": 0.127, "400 K": 0.127, "500 K": 0.127, "600 K": 0.127}}, "run_times": ["r²SCAN+rVV10 relaxation, perturbation theory and Allen–Feldman sums in our DFT code (100 atoms): 2,606 s on 16 vCPUs (AMD EPYC)."]}